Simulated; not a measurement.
{"formula": "PbO", "space_group": "P4/nmm", "property": "the electronic and static permittivities, Born charges and optical vibrations at Γ", "method": {"name": "the dielectric response, starting from the crystal as relaxed in r²SCANh", "program": "our DFT code", "run_in": "r²SCANh", "as_run": ["Our DFT code calculated the response to a field and the vibrations at Γ by perturbation theory in r²SCANh, for the relaxed crystal."], "by_quantity": ["birefringence: r²SCANh, of the electrons alone, at long wavelengths; in size", "refractive index: r²SCANh, of the electrons alone, at long wavelengths"], "in_general": "Perturbation theory gives the electronic permittivity and, except in most magnets, the Born charges. Where it can't take the ground state's functional, another stands in. Harmonic vibrations give the ions' part. Against measurements, r²SCAN's electronic permittivity was typically 5% off (HSE06's 2%), at worst 31% high or 66% low, and the top frequency 3%. Across 120 crystals, r²SCAN's static permittivity was typically 4% off below 20, and 21% above. Our DFT code gives the electrons' response and force constants. A repeat uses VASP. Our own scripts take slopes where runs give only forces or Berry phases, impose symmetry and sum rules, find the modes, and apply Gonze and Lee's formulas."}, "notes": ["Our DFT code calculated the response to a field and the vibrations at Γ by perturbation theory in r²SCANh, for the relaxed crystal."], "values": {"electronic_permittivity": 5.24, "static_permittivity": 14.1, "refractive_index": 2.288, "birefringence": 0.073, "lowest_optical_vibration_at_Γ_in_cm⁻¹": 84, "highest_vibration_at_Γ_without_the_longitudinal_shift_in_cm⁻¹": 424, "highest_vibration_at_Γ_with_the_longitudinal_shift_in_cm⁻¹": 503}, "structure": {"origin_choice": 2, "cell": {"a": 3.968, "c": 5.381}, "sites": [["Pb", "2c", 0.25, 0.25, 0.2202], ["O", "2a", 0.75, 0.25, 0]], "relaxed_in": "r²SCANh", "starting_structure": "a measured one from the Crystallography Open Database"}, "notes_on_the_results": {"notes": ["Electronic permittivity ε∞, with the ions held: 5.35 in the plane of a and b and 5.02 along c, with a mean of 5.24. Well below the gap and above the vibrations, the mean gives a refractive index of 2.288, and the birefringence is 0.073, with the lower index for a field along c.", "Born charges in e, as means over directions: Pb +2.81 (principal values +2.17, +3.13 and +3.13), O −2.81 (principal values −3.13, −3.13 and −2.17).", "Static permittivity, with the ions free and the cell held: 17.6 in the plane of a and b and 7.06 along c, with a mean of 14.1. Of the 8.84 that the ions add to the mean, 8.16 comes from the vibration at 250 cm⁻¹ (kinetic energy 93% O). The polar vibrations' mean frequency, weighted by what each adds and taken over inverse squares, is 257 cm⁻¹.", "Optical vibrations at Γ, without the longitudinal shift, in cm⁻¹: 84 (×2), 153, 250* (×2), 352, 422 (×2), 424*. Those marked * are infrared-active. The lowest one's kinetic energy is 100% Pb, and the highest one's 93% O. With the field that a long polar wave brings, the highest frequency in any direction is 503 cm⁻¹."]}, "run_times": {"this_calculation": ["Our DFT code, r²SCANh DFPT Γ-point phonons with their ground state (4 atoms, 245 k-points): 1.9 min on 16 vCPUs (AMD EPYC).", "Our DFT code, r²SCANh single point (4 atoms, 64 k-points): 7 s on 16 vCPUs (Intel Xeon).", "Our DFT code, r²SCANh DFPT permittivity and Born charges with their ground state, 2 runs (4 atoms): 37 s (64 k-points) and 2.5 min (216 k-points) on 16 vCPUs (AMD EPYC).", "Together these used 83 vCPU-minutes."]}}